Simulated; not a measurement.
{"material": "amorphous SiO₂/largely crystalline HfO₂ with an oxide layer of 50% Ge and 50% Pm", "family": "dipole layers between amorphous silica and largely crystalline hafnia", "design": {"dopant": "Pm", "codopant": "Ge", "share": 50}, "added_cations_1e14_per_cm2": {"Ge": 3.63, "Pm": 3.63}, "method": "Learned potentials made this structure. NEP89 quenched the two films, and PET-MAD relaxed them, and then, with every mass set to 25 u, melted the middle of the stack at 5000 K, held it at 3200 K for 4.5 ps, cooled it to 1400 K in 9 ps and then to 100 K, and relaxed it. r²SCAN in our DFT code at 500 eV (PAW, Γ point, dipole correction) then relaxed it for up to 12 steps, towards 0.12 eV/Å. Atoms tagged 0 stayed where the potentials put them, and those tagged 2 moved as one body. The undoped stacks' and crystalline oxides' values were calculated beforehand in our DFT code, with the same PAW files. A threshold shift is the vacuum step of a blank, which is the same stack with a layer of HfO₂, less this stack's. The learned potential is poor for open 4f shells, so it melted La in place of Pm, and only the DFT relaxation tells the two apart. There Pm is trivalent, with its 4f electrons held in the core, so their levels are left out of the gap.", "check_against_measurements": "This method missed its check: for six elements, differences between mean shifts were 0.32 V off, where 0.25 was allowed and predicting no change gives 0.44. That supports a large change's direction, and not its size. The other quantities are unchecked. No measured shift was compared for Ge. No measured shift was compared for Pm.", "limits": "There is no silicon channel, gate metal or fixed charge, and the layer was put at the interface by hand. The potentials have no explicit long-range electrostatics. PET-MAD's energies favour large dipoles more than r²SCAN's do, so it probably exaggerates differences between layers. The slab's free faces can set its gap. The melt's height is fixed by an assumed volume for each oxide, which the added thickness mostly repeats.", "note": "This is one small glass. Its step scatters from glass to glass by 0.6 to 1.2 V, depending on the layer, so only the mean of many is a prediction. A state's shares are as our DFT code divides it among the atoms, and another division would give other shares.", "caution": "Some of these results are doubtful; see the notes after them.", "zero_of_the_shifts": "The blank only adds HfO₂ to HfO₂, which should shift nothing, yet its vacuum step lies 0.26 ± 0.05 V from that of the stack with no layer, for an unknown cause. So the zero of these shifts is unsure by about that much, and those from the blank were mostly more negative than the measured ones. This layer's mean shift is negative from the blank and positive from the stack with no layer, so the calculation doesn't show which way it moves a threshold.", "threshold_shift_of_all_cells_V": {"mean": -0.233, "standard_error": 0.072, "cells": 126, "mean_from_the_stack_with_no_layer": 0.036}, "r2SCAN": {"vacuum_step_hafnia_less_silica_eV": -0.609, "slab_gap_eV": 4.279, "highest_filled_state_shares": {"O": 0.95, "Si": 0.0, "Hf": 0.04, "Pm": 0.01, "Ge": 0.0}, "lowest_empty_state_shares": {"O": 0.59, "Si": 0.04, "Hf": 0.25, "Pm": 0.06, "Ge": 0.06}, "threshold_shift_V": -1.213, "largest_force_left_eV_per_angstrom": 2.048, "dopants": {"Ge": {"effective_coordination_number": 4.42, "oxygen_bond_angstrom": 1.789, "share_of_its_oxygens_on_Si": 0.06, "share_of_its_oxygens_on_Hf": 0.71}, "Pm": {"effective_coordination_number": 5.21, "oxygen_bond_angstrom": 2.356, "share_of_its_oxygens_on_Si": 0.15, "share_of_its_oxygens_on_Hf": 0.65}}, "Si_O_Si_bridges": 46, "oxygens_on_one_Si": 4, "O_O_bonds": 0}, "structure_from_the_learned_potentials": {"cell_angstrom": [10.5, 10.5, 29.0], "elements": "O O Si O O O O O O Si Si Si Si O O Si O Si O O O Si Si O O Si O O Si O O O O Si O Si Si O O Si O O O O O O O O Si O O O Si O O O O Si Si Si Si O Si Si O O O O O Si O O Hf O O Hf O Hf Hf O O O Hf Hf O O Hf O Hf O Hf O O O Hf O Hf O O O O O Hf O O O O O O O O O O O O O O O O Hf O O Hf Hf O O O Hf O O Hf Hf O O O Hf O O Hf Hf O Hf Hf Hf O Pm O O Pm O O Ge Ge O O O O Pm O O O O O Ge Ge Pm", "tags": "1100100101001000111011101110101010011110011010010110010101100001001110102121212121212111222222121111122122221112111121111112112222112222122121221111111111111111111111", "positions_angstrom": [[0.24, 2.663, 12.584], [4.809, 8.647, 9.782], [0.344, 5.976, 6.038], [9.718, 9.804, 5.226], [4.429, 2.815, 10.451], [4.152, 6.838, 7.725], [7.251, 0.693, 5.111], [9.43, 4.325, 11.041], [0.529, 8.757, 7.345], [6.478, 0.748, 12.735], [0.458, 9.596, 8.717], [3.5, 6.407, 6.298], [5.675, 5.665, 11.51], [6.832, 5.11, 6.588], [0.654, 3.058, 7.77], [5.507, 4.121, 6.456], [7.036, 0.256, 9.483], [9.083, 8.458, 10.729], [7.968, 5.495, 9.017], [6.113, 8.684, 7.73], [1.331, 2.492, 10.155], [5.479, 3.63, 9.516], [8.51, 5.561, 10.549], [4.323, 5.068, 5.841], [10.142, 9.1, 11.809], [1.247, 9.443, 11.54], [4.996, 4.492, 12.479], [5.189, 3.599, 7.964], [0.271, 2.068, 9.011], [5.562, 2.706, 5.584], [7.281, 5.59, 11.606], [8.28, 10.356, 7.314], [7.638, 1.253, 11.693], [6.818, 10.139, 7.997], [4.544, 0.043, 5.194], [1.502, 2.119, 11.695], [4.398, 2.985, 12.068], [5.684, 9.884, 12.15], [9.491, 9.192, 9.344], [5.759, 1.071, 5.748], [3.595, 9.379, 7.345], [5.286, 7.21, 11.825], [6.923, 2.951, 9.802], [9.48, 6.137, 6.968], [2.821, 2.745, 12.44], [8.721, 3.647, 7.318], [3.735, 7.748, 5.336], [1.506, 9.292, 9.915], [0.486, 8.895, 5.711], [9.272, 1.886, 9.63], [9.421, 6.88, 10.683], [1.92, 6.02, 6.516], [4.563, 8.34, 8.149], [9.14, 4.415, 13.786], [1.916, 9.595, 5.266], [5.318, 5.18, 10.005], [0.292, 7.362, 5.142], [5.816, 8.614, 11.11], [7.749, 1.588, 10.118], [8.717, 0.44, 5.843], [3.476, 9.358, 5.717], [0.119, 4.393, 5.559], [10.071, 3.192, 6.553], [10.083, 4.204, 12.535], [9.642, 1.796, 5.841], [0.574, 0.648, 8.341], [2.36, 8.653, 12.317], [1.459, 0.538, 11.98], [5.303, 1.891, 12.806], [8.234, 5.179, 7.455], [7.448, 8.505, 10.892], [5.866, 0.78, 7.344], [6.633, 5.85, 22.363], [9.58, 1.908, 16.035], [4.885, 6.964, 22.072], [9.866, 6.771, 18.678], [6.632, 4.477, 23.835], [4.865, 4.146, 19.792], [1.386, 3.186, 23.463], [7.998, 7.799, 19.048], [3.135, 4.478, 23.833], [6.602, 10.422, 20.048], [8.385, 8.437, 23.458], [2.342, 4.346, 16.885], [1.387, 9.692, 21.876], [8.448, 8.348, 15.109], [8.176, 3.922, 19.784], [8.359, 2.743, 18.144], [3.133, 5.85, 22.36], [3.134, 9.727, 23.835], [10.134, 0.604, 22.359], [10.134, 4.48, 23.835], [3.135, 2.037, 23.889], [6.635, 7.286, 23.887], [1.422, 9.865, 19.788], [1.386, 4.441, 21.879], [10.39, 8.326, 15.513], [10.113, 5.556, 20.275], [4.131, 10.231, 17.832], [6.418, 2.991, 19.944], [8.227, 5.376, 18.337], [8.383, 4.442, 21.88], [8.385, 3.186, 23.462], [10.406, 8.542, 19.399], [10.135, 2.038, 23.887], [3.134, 7.286, 23.885], [4.885, 1.715, 22.072], [10.135, 7.289, 23.886], [5.219, 5.348, 18.22], [10.002, 6.715, 16.745], [1.368, 0.471, 17.992], [8.383, 9.691, 21.875], [1.937, 8.611, 16.615], [10.117, 0.454, 20.165], [3.702, 3.511, 15.852], [3.155, 0.407, 20.297], [8.384, 6.966, 22.071], [3.292, 5.656, 20.28], [6.616, 5.614, 20.243], [7.624, 1.207, 16.038], [2.827, 8.466, 19.503], [8.792, 0.132, 17.888], [10.05, 1.746, 18.282], [6.634, 0.601, 22.362], [10.14, 3.023, 19.967], [3.058, 3.561, 18.896], [10.134, 9.73, 23.828], [1.386, 8.437, 23.459], [4.884, 9.688, 21.878], [1.386, 1.718, 22.072], [8.454, 9.697, 19.589], [1.25, 4.255, 19.755], [4.885, 4.439, 21.877], [6.635, 2.036, 23.888], [6.635, 9.728, 23.834], [4.885, 8.434, 23.461], [0.694, 3.394, 17.701], [8.384, 1.717, 22.071], [3.134, 0.601, 22.363], [3.414, 6.784, 18.605], [1.384, 6.966, 22.07], [4.73, 9.7, 19.631], [10.134, 5.852, 22.363], [4.885, 3.185, 23.461], [5.254, 7.779, 19.014], [5.182, 5.136, 15.424], [6.612, 9.952, 16.528], [1.418, 5.865, 18.5], [3.344, 8.438, 14.297], [0.258, 10.122, 14.851], [3.317, 6.107, 16.715], [2.647, 10.194, 16.934], [1.623, 5.676, 14.002], [6.974, 3.07, 15.818], [0.925, 5.138, 12.496], [0.926, 7.262, 14.266], [5.518, 7.819, 14.771], [1.039, 1.58, 14.769], [6.733, 6.875, 16.808], [1.09, 4.513, 15.253], [7.189, 0.643, 14.16], [2.939, 0.357, 15.363], [3.315, 6.015, 14.016], [6.832, 8.39, 15.788], [6.658, 6.578, 18.61], [9.007, 4.345, 16.091]]}, "structure_after_r2SCAN": {"cell_angstrom": [10.5, 10.5, 29.0], "elements": "O O Si O O O O O O Si Si Si Si O O Si O Si O O O Si Si O O Si O O Si O O O O Si O Si Si O O Si O O O O O O O O Si O O O Si O O O O Si Si Si Si O Si Si O O O O O Si O O Hf O O Hf O Hf Hf O O O Hf Hf O O Hf O Hf O Hf O O O Hf O Hf O O O O O Hf O O O O O O O O O O O O O O O O Hf O O Hf Hf O O O Hf O O Hf Hf O O O Hf O O Hf Hf O Hf Hf Hf O Pm O O Pm O O Ge Ge O O O O Pm O O O O O Ge Ge Pm", "tags": "1100100101001000111011101110101010011110011010010110010101100001001110102121212121212111222222121111122122221112111121111112112222112222122121221111111111111111111111", "positions_angstrom": [[0.041, 2.365, 12.473], [4.762, 8.663, 9.774], [0.344, 5.976, 6.038], [9.718, 9.804, 5.226], [4.44, 2.754, 10.448], [4.152, 6.838, 7.725], [7.251, 0.693, 5.111], [9.212, 4.162, 10.969], [0.529, 8.757, 7.345], [6.478, 0.731, 12.695], [0.458, 9.596, 8.717], [3.5, 6.407, 6.298], [5.625, 5.625, 11.535], [6.832, 5.11, 6.588], [0.654, 3.058, 7.77], [5.507, 4.121, 6.456], [7.036, 0.248, 9.479], [9.001, 8.393, 10.638], [7.934, 5.515, 9.003], [6.113, 8.684, 7.73], [1.314, 2.418, 10.187], [5.464, 3.603, 9.52], [8.44, 5.525, 10.548], [4.323, 5.068, 5.841], [9.952, 9.143, 11.764], [1.113, 9.35, 11.54], [4.948, 4.44, 12.497], [5.189, 3.599, 7.964], [0.27, 2.062, 9.015], [5.562, 2.706, 5.584], [7.236, 5.599, 11.629], [8.28, 10.356, 7.314], [7.644, 1.274, 11.679], [6.818, 10.139, 7.997], [4.544, 0.043, 5.194], [1.476, 2.005, 11.728], [4.354, 2.936, 12.065], [5.767, 9.849, 12.106], [9.471, 9.127, 9.278], [5.759, 1.071, 5.748], [3.595, 9.379, 7.345], [5.224, 7.17, 11.784], [6.92, 2.936, 9.764], [9.48, 6.137, 6.968], [2.771, 2.712, 12.397], [8.721, 3.647, 7.318], [3.735, 7.748, 5.336], [1.455, 9.203, 9.936], [0.486, 8.895, 5.711], [9.26, 1.851, 9.586], [9.406, 6.817, 10.708], [1.92, 6.02, 6.516], [4.563, 8.34, 8.149], [8.85, 3.9, 13.735], [1.916, 9.595, 5.266], [5.293, 5.136, 10.027], [0.292, 7.362, 5.142], [5.774, 8.559, 11.097], [7.744, 1.587, 10.094], [8.717, 0.44, 5.843], [3.476, 9.358, 5.717], [0.119, 4.393, 5.559], [10.071, 3.192, 6.553], [9.786, 3.865, 12.469], [9.642, 1.796, 5.841], [0.574, 0.648, 8.341], [1.951, 8.465, 12.531], [1.451, 0.42, 11.96], [5.242, 1.803, 12.785], [8.234, 5.179, 7.455], [7.378, 8.399, 10.756], [5.866, 0.78, 7.344], [5.663, 5.882, 22.305], [8.871, 1.73, 16.136], [3.914, 6.995, 22.014], [8.902, 6.799, 18.559], [5.662, 4.509, 23.777], [3.988, 4.234, 19.74], [0.416, 3.218, 23.405], [7.019, 7.864, 18.962], [2.165, 4.509, 23.776], [5.635, 10.433, 20.03], [7.415, 8.468, 23.4], [1.833, 3.667, 16.851], [0.417, 9.724, 21.818], [7.372, 7.775, 14.556], [7.333, 4.008, 19.715], [7.628, 2.852, 18.052], [2.163, 5.882, 22.302], [2.164, 9.759, 23.777], [9.164, 0.635, 22.301], [9.164, 4.512, 23.777], [2.164, 2.068, 23.831], [5.664, 7.318, 23.83], [0.476, 9.764, 19.779], [0.416, 4.473, 21.821], [9.278, 7.65, 15.011], [9.078, 5.596, 20.181], [3.291, 10.565, 17.846], [5.556, 3.092, 19.86], [7.288, 5.426, 18.258], [7.412, 4.473, 21.822], [7.415, 3.218, 23.404], [9.378, 8.572, 19.335], [9.164, 2.07, 23.829], [2.163, 7.318, 23.827], [3.914, 1.747, 22.014], [9.164, 7.321, 23.828], [4.342, 5.402, 18.097], [9.026, 6.561, 16.568], [0.417, 0.303, 18.014], [7.413, 9.723, 21.817], [1.893, 8.476, 16.717], [9.156, 0.479, 20.124], [3.494, 3.142, 16.115], [2.162, 0.406, 20.265], [7.414, 6.998, 22.013], [2.332, 5.714, 20.138], [5.637, 5.718, 20.17], [6.879, 1.2, 16.113], [1.922, 8.477, 19.463], [7.707, 0.262, 17.913], [9.23, 1.74, 18.37], [5.664, 0.632, 22.304], [9.283, 3.077, 19.979], [2.199, 3.49, 18.946], [9.164, 9.761, 23.77], [0.415, 8.468, 23.401], [3.914, 9.72, 21.82], [0.416, 1.75, 22.014], [7.488, 9.715, 19.586], [0.364, 4.405, 19.648], [3.915, 4.471, 21.819], [5.665, 2.068, 23.83], [5.665, 9.759, 23.776], [3.915, 8.466, 23.403], [-0.125, 3.411, 17.743], [7.414, 1.749, 22.013], [2.164, 0.633, 22.305], [2.416, 6.841, 18.324], [0.414, 6.998, 22.012], [3.754, 9.745, 19.569], [9.163, 5.884, 22.305], [3.915, 3.217, 23.403], [4.278, 7.848, 18.8], [4.591, 4.922, 15.543], [5.921, 9.839, 16.034], [0.402, 6.109, 18.54], [2.464, 7.838, 14.544], [-0.636, 9.376, 15.117], [2.263, 5.578, 16.683], [1.818, 10.261, 16.941], [1.165, 5.093, 14.095], [6.441, 3.141, 15.675], [0.616, 4.791, 12.467], [0.34, 6.641, 14.363], [4.617, 7.54, 14.613], [-0.448, 0.913, 14.421], [5.871, 6.865, 16.694], [0.598, 3.833, 15.19], [7.258, 0.658, 14.116], [1.512, 0.73, 15.562], [2.836, 5.535, 14.099], [5.957, 8.183, 15.507], [5.705, 6.66, 18.512], [8.514, 4.078, 16.082]]}, "notes_on_the_results": {"known_limit": "Where our DFT code holds a lanthanide's 4f shell in the core, it uses pslibrary's PAW files with an added f projector. That projector was set by agreement with VASP, so a repeat in VASP isn't wholly independent. "}, "run_times": ["melt and quench of 2 cells with the learned potential PET-MAD, 64 runs (166 atoms): 2,229 to 7,440 s each on 4 vCPUs (AMD EPYC, Intel Xeon).", "r²SCAN relaxation in our DFT code, 127 runs (166 atoms): 146 to 2,264 s each on 16 vCPUs (AMD EPYC, Intel Xeon).", "HSE06 single point in our DFT code, 4 runs (166 atoms): 524 to 1,050 s each on 16 vCPUs (AMD EPYC, Intel Xeon)."]}